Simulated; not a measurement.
{"formula": "MgAl2I8", "space_group": "C2/m", "property": "orbital make-up of the electronic states", "method": {"name": "r²SCAN+rVV10, with Löwdin's projections of the states", "program": "our DFT code", "known_error": "In our tests on 61 crystals, our DFT code and VASP agreed within 0.05 eV on a centre and 1 point on a share nine times in ten, but another choice of orbitals often changes a share by 10 to 60% of itself, and typically moves a centre by 0.1 eV, or by 0.3 for an early metal's d and 0.7 for a metal's p."}, "notes": ["Our DFT code projects the states on free atoms' orbitals, made orthogonal by Löwdin's method, and our own script averages over energy, so counts and shares are approximate.", "A shell's centre is the mean energy of the middle 80% of its filled states, over all its element's atoms, and its marks are the means around their 10% and 90% points. Its count includes its share of the bonds, so a formally empty shell has one too.", "Energies are from the valence-band top, and states are counted down to −17 eV. A shell may have gaps between its marks, so its centre is a mean and needn't be a level. Weight in a distant band can pull a mark far out, and the centre too.", "The shares of the highest filled and the lowest empty state are means over any states that are degenerate with them. Those within 0.3 eV can differ, since a flatter band nearby can outweigh that state.", "These states are calculated without spin–orbit coupling, which would split I 5p.", "The remaining notes are on the crystal's structure and ground state.", "The gap of a halide in r²SCAN+rVV10 is typically 25 to 35% too narrow, by our tests.", "With spin–orbit coupling a gap in r²SCAN+rVV10 is usually too narrow, so it needn't be nearer the real one than the gap without."], "caution": "Some of these results are doubtful; see the notes after them.", "values": {"filled_shells": {"Al 3p": {"electrons_per_atom": 1.8, "centre_eV": null, "lower_mark_eV": null, "upper_mark_eV": -1.8}, "I 5p": {"electrons_per_atom": 5.3, "centre_eV": -1.53, "lower_mark_eV": -3.5, "upper_mark_eV": -0.3}}, "shares_within_0.3_eV_of_the_valence_band_top_percent": {"I 5p": 98, "Al 3p": 1, "the rest": 1}, "shares_within_0.3_eV_of_the_conduction_band_bottom_percent": {"I 5p": 34, "Al 3p": 2, "the rest": 63}, "shares_of_the_highest_filled_state_percent": {"I 5p": 99, "the rest": 1}, "shares_of_the_lowest_empty_state_percent": {"I 5p": 34, "the rest": 66}}, "structure": {"cell": {"a": 14.535, "b": 8.722, "c": 6.847, "beta": 91.97}, "sites": [["Mg", "2a", 0, 0, 0], ["Al", "4i", 0.1741, 0, 0.6216], ["I", "4i", 0.1739, 0, 0.2482], ["I", "4i", 0.3391, 0, 0.7378], ["I", "8j", 0.0843, 0.2297, 0.7571]], "relaxed_in": "r²SCAN+rVV10", "starting_structure": "a calculated one from the Alexandria database"}, "ground_state": {"method": "r²SCAN+rVV10", "program": "our DFT code", "energy_above_hull_meV_per_atom": 7, "magnetic_order": "none"}, "notes_on_the_results": {"notes": ["Part of Al 3p lies far down, among the s bands, which pull its lower mark down to −11.9 eV, and can pull its centre too, which comes out at −5.38 eV, so neither is given as a value.", "The rest of the states lies in shells that aren't named, such as most elements' outer s, or in no orbital, as between the atoms. At the conduction-band bottom it is so large that the named shells are a poor description. Most metals' empty p shells aren't projected on, so their neighbours' counts and shares take in part of that weight.", "The remaining notes are on the crystal's structure and ground state.", "The crystal's relaxation moved far from the starting structure.", "The crystal lies 7 meV per atom above another structure of this formula, one built by analogy with a form of MgAl₂Cl₈, in space group C2/c."]}, "run_times": {"this_property": ["Our DFT code, r²SCAN+rVV10 single point with density of states (11 atoms, 4×4×4 k-mesh, 8×8×8 k-mesh for the density of states): 1.9 min on 16 vCPUs (Intel Xeon)."]}}